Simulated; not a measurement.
{"formula": "Ti3PdPt2", "space_group": "Cmmm", "property": "magnetic ground state among collinear orders", "method": {"name": "r²SCAN", "program": "dft", "known_error": "On metals with no moment on V to Ni or in an f shell in our tests, it told rightly whether a magnet has a net moment or is an antiferromagnet in 4 of 7, gave moments to 7 of 18 that have no magnetic order, and made weak magnets' moments several times too large. Its competing phases and elements may have used any of our builds. Put on one zero, their energies agreed within 0.13 meV per atom in nine of ten, but about one magnetic run in fifty ended in another state."}, "notes": ["The moments are spins alone, and a site's is that within a sphere whose radius is about 0.4 of its atom's shortest bond.", "A label such as Ti1 counts that element's sites, in the structure's order.", "The values with spin–orbit coupling rest on a further run, with no atom moved and the spins started along c. All the others leave it out.", "r²SCAN can give a metal moments that are too large, or that the real one lacks, and can choose the wrong order."], "caution": "Some of these results are doubtful; see the notes after them.", "structure": {"cell": {"a": 3.997, "b": 11.974, "c": 3.859}, "sites": [["Ti", "2a", 0, 0, 0], ["Ti", "4i", 0, 0.3323, 0], ["Pd", "2c", 0.5, 0, 0.5], ["Pt", "4j", 0, 0.1659, 0.5]], "relaxed_in": "r²SCAN", "starting_structure": "a calculated one from the Alexandria database"}, "values": {"magnetic_order": "antiferromagnetic", "kind_of_order_is_decided_in_this_method": true, "net_moment_μB_per_formula_unit": 0.0, "site_moments_μB": {"Ti1": [0.62, -0.62], "Ti2": [0.62, -0.62]}, "with_spin_orbit": {"sizes_of_spin_moments_μB": {"Ti": 0.62}}, "without_it_on_the_same_k_points": {"sizes_of_spin_moments_μB": {"Ti": 0.62}}, "list_of_orders": [{"order": "the ground state's order (spins opposed in none of the Ti2–Ti2 pairs at 2.81 Å, all of the Ti1–Ti1 pairs at 3.86 Å and none of the Ti1–Ti2 pairs at 3.98 Å)", "energy_meV_per_magnetic_atom": -11.0}, {"order": "parallel spins", "energy_meV_per_magnetic_atom": 0}, {"order": "spins opposed in all of the Ti2–Ti2 pairs at 2.81 Å, all of the Ti1–Ti1 pairs at 3.86 Å and all of the Ti1–Ti2 pairs at 3.98 Å", "energy_meV_per_magnetic_atom": 13.2}]}, "ground_state": {"method": "r²SCAN", "program": "dft", "energy_above_hull_meV_per_atom": 22}, "notes_on_the_results": {"notes": ["By their coarse meshes of k-points, the list's energies can be several meV off.", "Spins are parallel out to 2.83 Å, and opposed in all of the Ti1–Ti1 pairs at 3.86 Å and in all of the Ti2–Ti2 pairs at 3.86 Å. The spins form alternating (001) layers, 3.9 Å apart.", "This is the lowest state found from 14 collinear starts. The list's distances and energies, per Ti, are from rougher runs with fewer k-points, on the structure relaxed from parallel spins. With the full k-points, and relaxed only where that promised a gain, this state lies 12.0 meV per Ti below parallel spins. Relaxing this order promised next to no gain, so its structure is the one to which the parallel start relaxed. The list leaves out further states, from +16.0 up."]}}